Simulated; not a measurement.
{"material": "amorphous Co₆₅B₁₉Nb₁₆", "nominal_atomic_percent": {"B": 19.0, "Co": 65.0, "Nb": 16.0}, "how_its_cells_were_made": "The learned potential PET-OMat-S 1.0 cooled 4 melts of about 100 atoms (starting temperature 3100 to 3400 K) at 84 to 93 K/ps, with its pressure corrected to DFT's, to 45% of their starting temperature, and then to 300 K in a few ps. VASP, in r²SCAN at one k-point, with collinear spin from a ferromagnetic start, then relaxed each glass's atoms and volume at 0 K. So fast a quench leaves more disorder than a real glass has, and the composition may really crystallise or unmix.", "cell": "Number 4 of 4. One cell's values scatter about the glass's.", "atoms_in_the_cell": {"B": 19, "Co": 65, "Nb": 16}, "structure": {"method": "A learned potential's quench, relaxed in r²SCAN by VASP.", "cubic_cell_side_angstrom": 10.29, "positions_angstrom": {"B": [[3.59, 3.39, 9.29], [1.46, 1.11, 6.55], [8.11, 0.36, 2.29], [1.48, 10.11, 3.83], [1.3, 4.92, 2.59], [1.99, 6.77, 5.79], [2.59, 8.22, 0.93], [5.77, 4.21, 7.4], [4.58, 3.39, 6.24], [7.5, 6.03, 9.49], [0.3, 1.16, 0.52], [2.33, 9.08, 9.66], [4.75, 0.31, 0.77], [3.27, 10.22, 3.65], [7.38, 3.18, 10.19], [8.94, 3.61, 7.26], [6.3, 0.84, 7.46], [9.51, 4.87, 4.49], [6.96, 6.33, 4.51]], "Co": [[5.6, 5.18, 5.55], [8.51, 4.78, 0.37], [2.25, 8.54, 7.61], [2.1, 6.22, 7.73], [7.45, 1.74, 8.84], [4.23, 8.82, 10.19], [0.72, 2.68, 1.92], [6.65, 1.09, 3.74], [5.95, 6.14, 7.78], [3.53, 0.53, 9.19], [2.6, 2.81, 5.63], [6.35, 7.71, 9.66], [0.08, 7.18, 6.46], [7.5, 4.22, 8.41], [3.85, 8.87, 2.32], [0.93, 3.66, 4.02], [10.18, 8.55, 4.26], [2.78, 0.09, 5.63], [0.57, 9.57, 6.22], [7.27, 8.53, 3.94], [2.62, 8.26, 4.62], [9.84, 8.62, 8.32], [8.97, 8.63, 2.19], [4.59, 6.78, 1.01], [2.02, 2.41, 10.15], [0.92, 6.32, 4.08], [3.81, 4.64, 7.59], [8.74, 2.19, 1.15], [0.78, 4.69, 0.62], [6.81, 10.16, 5.77], [5.13, 2.43, 8.15], [5.12, 5.1, 2.8], [2.48, 1.79, 3.56], [10.16, 6.61, 1.84], [8.79, 7.48, 10.22], [8.78, 2.23, 3.43], [10.23, 0.39, 2.44], [0.51, 1.35, 4.79], [2.56, 6.38, 2.04], [7.36, 9.3, 7.97], [1.34, 8.41, 2.55], [8.11, 7.08, 7.84], [7.43, 4.4, 4.04], [9.35, 4.43, 2.52], [5.85, 0.05, 9.34], [1.59, 4.17, 8.62], [8.83, 6.65, 4.0], [0.5, 9.14, 0.49], [3.04, 5.21, 10.09], [4.1, 6.96, 8.83], [9.22, 3.12, 5.39], [8.2, 5.39, 6.18], [0.46, 2.58, 7.11], [4.76, 1.31, 5.83], [6.65, 1.11, 1.02], [4.94, 3.03, 4.19], [8.56, 8.53, 6.03], [3.98, 6.95, 6.32], [9.73, 5.53, 8.53], [4.63, 1.11, 2.6], [4.56, 2.21, 0.3], [6.35, 7.66, 6.03], [2.8, 2.17, 7.77], [4.96, 9.55, 4.48], [8.75, 0.1, 4.41]], "Nb": [[6.25, 9.04, 1.67], [4.92, 7.23, 3.78], [5.55, 4.71, 10.01], [1.03, 0.41, 8.72], [6.92, 2.72, 6.06], [3.15, 5.02, 4.61], [7.3, 6.37, 1.93], [1.22, 6.97, 9.82], [2.41, 0.43, 1.3], [4.71, 9.27, 7.26], [9.77, 2.87, 9.36], [3.26, 3.59, 1.87], [0.67, 4.79, 6.31], [8.66, 10.17, 10.18], [6.51, 3.26, 2.05], [8.98, 0.83, 7.02]]}}, "density": {"method": "The volume that VASP's r²SCAN gave after the learned potential's quench.", "known_error": "Against 31 measured amorphous metals it was 3% high on average, and its root-mean-square error in a change was 9%.", "g_per_cm3": 8.42}}